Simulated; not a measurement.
{"material": "amorphous SiO₂/largely crystalline HfO₂ with an oxide layer of 75% Ce and 25% Gd", "family": "dipole layers between amorphous silica and largely crystalline hafnia", "design": {"dopant": "Ce", "codopant": "Gd", "share": 25}, "added_cations_1e14_per_cm2": {"Ce": 5.44, "Gd": 1.81}, "method": "Learned potentials made this structure. NEP89 quenched the two films, and PET-MAD relaxed them, and then, with every mass set to 25 u, melted the middle of the stack at 5000 K, held it at 3200 K for 4.5 ps, cooled it to 1400 K in 9 ps and then to 100 K, and relaxed it. r²SCAN in VASP at 420 eV (PAW, Γ point, dipole correction) then relaxed it for up to 12 steps, towards 0.12 eV/Å. Atoms tagged 0 stayed where the potentials put them, and those tagged 2 moved as one body. A threshold shift is the vacuum step of a blank, which is the same stack with a layer of HfO₂, less this stack's. The learned potential is poor for open 4f shells, so it melted Y in place of Gd, and only the DFT relaxation tells the two apart. There Gd is trivalent, with its 4f electrons held in the core, so their levels are left out of the gap. Our DFT code has no PAW file of Eu, Gd or Yb with 4f in the core, so VASP calculated these cells. The undoped ones are our DFT code's.", "check_against_measurements": "This method missed its check: for six elements, differences between mean shifts were 0.32 V off, where 0.25 was allowed and predicting no change gives 0.44. That supports a large change's direction, and not its size. The other quantities are unchecked. No measured shift was compared for Ce. Measured with Gd alone, in other stacks: about −0.35 V from a cap of unknown dose, though +0.11 V without the gate's silicon overlayer (Caraveo-Frescas et al., Applied Physics Letters, 2012).", "limits": "There is no silicon channel, gate metal or fixed charge, and the layer was put at the interface by hand. The potentials have no explicit long-range electrostatics. PET-MAD's energies favour large dipoles more than r²SCAN's do, so it probably exaggerates differences between layers. The slab's free faces can set its gap. The melt's height is fixed by an assumed volume for each oxide, which the added thickness mostly repeats.", "note": "This is one small glass. Its step scatters from glass to glass by 0.6 to 1.2 V, depending on the layer, so only the mean of many is a prediction. A state's shares are of its weight inside VASP's PAW spheres, and another division would give other shares.", "zero_of_the_shifts": "The blank only adds HfO₂ to HfO₂, which should shift nothing, yet its vacuum step lies 0.26 ± 0.05 V from that of the stack with no layer, for an unknown cause. So the zero of these shifts is unsure by about that much, and those from the blank were mostly more negative than the measured ones.", "threshold_shift_of_all_cells_V": {"mean": -0.508, "standard_error": 0.065, "cells": 121, "mean_from_the_stack_with_no_layer": -0.233}, "r2SCAN": {"vacuum_step_hafnia_less_silica_eV": -0.583, "slab_gap_eV": 0.984, "highest_filled_state_shares": {"O": 0.95, "Si": 0.0, "Hf": 0.05, "Ce": 0.0, "Gd": 0.0}, "lowest_empty_state_shares": {"O": 0.01, "Si": 0.0, "Hf": 0.0, "Ce": 0.99, "Gd": 0.0}, "threshold_shift_V": -1.344, "largest_force_left_eV_per_angstrom": 0.171, "dopants": {"Ce": {"effective_coordination_number": 5.51, "oxygen_bond_angstrom": 2.271, "share_of_its_oxygens_on_Si": 0.26, "share_of_its_oxygens_on_Hf": 0.61}, "Gd": {"effective_coordination_number": 5.25, "oxygen_bond_angstrom": 2.281, "share_of_its_oxygens_on_Si": 0.18, "share_of_its_oxygens_on_Hf": 0.73}}, "Si_O_Si_bridges": 44, "oxygens_on_one_Si": 8, "O_O_bonds": 0}, "structure_from_the_learned_potentials": {"cell_angstrom": [10.5, 10.5, 29.0], "elements": "O O O O Si O O Si Si Si O O Si O O O O Si Si O O O O O Si Si O Si O O O O O Si Si Si O Si Si Si Si O O O O O O Si O O O O O O O O O O Si Si Si O O Si O O Si O O O Si O O O O O Hf O O Hf O O O O Hf O O O O O O O Hf O Hf O Hf O O Hf O O Hf Hf Hf Hf O Hf Hf O O Hf O O Hf O O O O O O Hf Hf O Hf O O O O O Hf Hf Hf O O Hf O Hf O O Hf O O O O Ce O O Ce O O O O Ce Ce O Gd O O O Ce O O Ce O Gd O", "tags": "10110100000110001001000101100101011111111000110110010101111011101001000121111222212212211111221112221112111221121212212121112112121222221221122211111111111111111111111", "positions_angstrom": [[2.358, 6.563, 10.101], [8.428, 9.501, 7.175], [1.244, 2.569, 9.363], [0.782, 6.266, 12.793], [6.46, 1.243, 5.699], [5.311, 0.646, 14.549], [7.334, 5.438, 5.416], [0.918, 10.482, 6.213], [5.293, 10.36, 7.944], [8.407, 6.592, 5.874], [3.147, 2.494, 5.782], [9.068, 4.996, 12.318], [7.579, 8.122, 11.028], [2.041, 4.934, 5.752], [6.105, 4.55, 7.666], [6.341, 0.931, 7.291], [5.183, 10.346, 9.549], [0.314, 2.493, 8.026], [7.405, 8.448, 7.871], [1.782, 9.864, 9.972], [0.814, 1.424, 6.936], [8.409, 8.034, 5.044], [5.873, 8.886, 7.482], [4.65, 5.231, 9.871], [0.693, 5.272, 6.62], [4.923, 9.28, 10.729], [5.644, 2.148, 11.963], [3.574, 0.929, 5.827], [9.287, 2.164, 8.419], [5.321, 2.739, 9.411], [3.861, 0.274, 7.303], [3.783, 9.896, 11.7], [2.281, 0.068, 5.315], [0.532, 9.432, 9.016], [6.632, 5.902, 14.285], [0.124, 5.152, 11.828], [3.898, 6.34, 12.214], [0.926, 6.537, 9.395], [9.051, 1.27, 9.768], [7.559, 5.083, 11.702], [2.181, 10.256, 11.506], [7.872, 6.982, 7.366], [10.147, 10.115, 5.264], [5.003, 0.852, 5.029], [6.253, 8.982, 11.686], [0.14, 7.94, 9.446], [0.218, 3.897, 7.285], [6.416, 2.473, 10.6], [2.037, 1.394, 11.595], [9.927, 5.966, 5.849], [1.153, 6.205, 7.848], [4.563, 7.847, 10.106], [7.592, 0.254, 5.038], [2.981, 4.296, 14.623], [3.555, 4.084, 7.793], [7.492, 1.299, 10.173], [8.844, 8.517, 11.917], [7.295, 3.853, 10.709], [0.936, 2.408, 10.968], [6.264, 4.364, 6.034], [3.879, 6.453, 10.609], [9.763, 10.358, 9.406], [0.005, 5.51, 10.235], [4.898, 4.13, 8.706], [9.906, 1.855, 11.035], [6.743, 2.852, 5.584], [3.355, 4.049, 6.167], [1.0, 3.768, 11.844], [0.94, 9.397, 7.417], [4.732, 4.597, 5.478], [8.635, 9.6, 5.566], [7.556, 8.568, 9.475], [4.55, 9.493, 22.156], [6.065, 3.082, 19.467], [9.06, 7.783, 20.368], [7.696, 3.926, 17.608], [4.2, 2.702, 19.326], [7.318, 0.747, 23.915], [2.021, 9.491, 21.949], [0.778, 2.493, 23.538], [7.318, 7.749, 23.927], [9.629, 6.773, 15.653], [7.318, 4.242, 23.922], [4.875, 4.247, 23.964], [0.61, 7.413, 17.062], [4.875, 7.741, 23.967], [4.554, 2.495, 22.151], [9.001, 4.127, 20.307], [1.572, 9.213, 17.092], [6.536, 6.546, 17.497], [3.843, 9.38, 18.22], [8.756, 0.744, 20.322], [6.023, 2.494, 23.544], [9.797, 9.493, 22.158], [6.064, 1.139, 16.414], [4.133, 4.354, 17.799], [9.106, 4.887, 16.478], [4.876, 0.746, 23.967], [7.269, 6.002, 21.966], [6.022, 9.493, 23.547], [7.952, 1.371, 15.393], [3.778, 7.686, 20.329], [7.915, 2.541, 19.343], [0.773, 5.994, 23.54], [10.005, 6.015, 19.901], [2.443, 0.287, 18.211], [7.469, 1.151, 17.902], [3.435, 7.744, 22.435], [6.018, 5.994, 23.547], [3.518, 4.226, 20.374], [10.48, 3.544, 15.999], [8.682, 7.745, 22.449], [2.142, 2.435, 18.722], [7.268, 9.495, 21.962], [4.754, 9.336, 19.898], [4.552, 5.996, 22.147], [10.13, 4.247, 23.969], [7.525, 4.983, 15.278], [2.072, 7.747, 23.913], [10.207, 9.857, 14.914], [9.798, 5.997, 22.154], [0.611, 2.705, 19.974], [5.901, 4.738, 16.875], [9.27, 9.161, 17.897], [3.438, 4.245, 22.432], [3.816, 0.734, 20.183], [6.558, 9.018, 19.216], [2.025, 2.496, 21.949], [0.987, 4.628, 19.729], [2.072, 4.241, 23.907], [7.343, 8.33, 17.63], [3.44, 0.744, 22.433], [8.686, 4.246, 22.447], [10.131, 0.745, 23.967], [9.801, 2.497, 22.155], [0.777, 9.491, 23.539], [9.867, 2.358, 18.489], [8.688, 0.745, 22.444], [2.071, 0.742, 23.903], [2.784, 1.637, 14.513], [9.799, 9.618, 19.804], [2.022, 6.0, 21.954], [10.129, 7.742, 23.971], [7.274, 2.5, 21.96], [9.447, 6.142, 18.014], [9.492, 1.03, 16.525], [3.785, 8.497, 14.452], [7.243, 7.367, 14.016], [2.145, 3.361, 16.367], [7.32, 6.523, 11.003], [1.868, 5.874, 17.003], [1.395, 9.551, 12.714], [1.388, 1.15, 16.59], [1.998, 9.96, 14.949], [2.982, 6.443, 14.182], [0.942, 7.31, 19.164], [5.798, 9.088, 14.142], [0.931, 0.238, 19.599], [6.496, 4.99, 12.933], [6.518, 9.469, 16.243], [4.47, 2.514, 13.758], [4.269, 1.442, 17.541], [5.218, 5.9, 15.108], [9.918, 7.988, 13.753], [5.572, 3.01, 15.692], [2.812, 5.954, 19.239], [1.356, 7.756, 14.985]]}, "structure_after_r2SCAN": {"cell_angstrom": [10.5, 10.5, 29.0], "elements": "O O O O Si O O Si Si Si O O Si O O O O Si Si O O O O O Si Si O Si O O O O O Si Si Si O Si Si Si Si O O O O O O Si O O O O O O O O O O Si Si Si O O Si O O Si O O O Si O O O O O Hf O O Hf O O O O Hf O O O O O O O Hf O Hf O Hf O O Hf O O Hf Hf Hf Hf O Hf Hf O O Hf O O Hf O O O O O O Hf Hf O Hf O O O O O Hf Hf Hf O O Hf O Hf O O Hf O O O O Ce O O Ce O O O O Ce Ce O Gd O O O Ce O O Ce O Gd O", "tags": "10110100000110001001000101100101011111111000110110010101111011101001000121111222212212211111221112221112111221121212212121112112121222221221122211111111111111111111111", "positions_angstrom": [[2.323, 6.406, 10.159], [8.428, 9.501, 7.175], [1.23, 2.552, 9.372], [0.658, 6.215, 12.782], [6.46, 1.243, 5.699], [5.368, 0.528, 14.427], [7.334, 5.438, 5.416], [0.918, 10.482, 6.213], [5.293, 10.36, 7.944], [8.407, 6.592, 5.874], [3.147, 2.494, 5.782], [9.002, 4.842, 12.274], [7.552, 8.037, 10.999], [2.041, 4.934, 5.752], [6.105, 4.55, 7.666], [6.341, 0.931, 7.291], [5.167, 10.315, 9.546], [0.314, 2.493, 8.026], [7.405, 8.448, 7.871], [1.837, 9.851, 9.907], [0.814, 1.424, 6.936], [8.409, 8.034, 5.044], [5.873, 8.886, 7.482], [4.658, 5.184, 9.915], [0.693, 5.272, 6.62], [4.887, 9.227, 10.696], [5.658, 1.995, 11.836], [3.574, 0.929, 5.827], [9.287, 2.164, 8.419], [5.282, 2.686, 9.333], [3.861, 0.274, 7.303], [3.787, 9.874, 11.701], [2.281, 0.068, 5.315], [0.554, 9.402, 9.006], [6.604, 5.73, 14.214], [0.048, 5.086, 11.804], [3.916, 6.331, 12.26], [0.914, 6.481, 9.407], [9.051, 1.223, 9.73], [7.508, 4.967, 11.638], [2.186, 10.216, 11.449], [7.872, 6.982, 7.366], [10.147, 10.115, 5.264], [5.003, 0.852, 5.029], [6.219, 8.886, 11.626], [0.186, 7.915, 9.476], [0.218, 3.897, 7.285], [6.41, 2.381, 10.475], [1.984, 1.338, 11.598], [9.927, 5.966, 5.849], [1.153, 6.205, 7.848], [4.462, 7.809, 10.082], [7.592, 0.254, 5.038], [3.095, 4.161, 14.442], [3.555, 4.084, 7.793], [7.479, 1.211, 10.068], [8.814, 8.505, 11.858], [7.267, 3.768, 10.601], [0.898, 2.366, 10.966], [6.264, 4.364, 6.034], [3.854, 6.397, 10.653], [9.786, 10.323, 9.39], [-0.069, 5.477, 10.215], [4.898, 4.13, 8.706], [9.868, 1.811, 11.022], [6.743, 2.852, 5.584], [3.355, 4.049, 6.167], [0.957, 3.728, 11.836], [0.94, 9.397, 7.417], [4.732, 4.597, 5.478], [8.635, 9.6, 5.566], [7.558, 8.521, 9.465], [4.736, 9.361, 21.845], [6.257, 3.18, 18.752], [9.286, 7.638, 20.083], [8.135, 3.721, 17.32], [4.399, 2.574, 19.095], [7.505, 0.615, 23.604], [2.207, 9.359, 21.639], [0.965, 2.361, 23.227], [7.505, 7.617, 23.616], [9.558, 6.904, 15.54], [7.505, 4.11, 23.611], [5.062, 4.115, 23.653], [0.693, 7.434, 16.876], [5.062, 7.609, 23.656], [4.741, 2.363, 21.84], [9.18, 4.02, 20.029], [1.778, 9.148, 16.95], [6.801, 6.297, 17.327], [4.128, 9.308, 17.974], [8.926, 0.615, 20.038], [6.21, 2.362, 23.233], [9.984, 9.361, 21.848], [6.215, 0.915, 16.256], [4.176, 4.203, 17.528], [9.296, 4.856, 16.172], [5.063, 0.614, 23.656], [7.456, 5.87, 21.656], [6.209, 9.361, 23.237], [7.974, 1.303, 15.138], [4.027, 7.559, 20.034], [8.139, 2.456, 19.06], [0.96, 5.862, 23.229], [10.246, 5.872, 19.658], [2.658, 0.156, 18.073], [7.656, 1.02, 17.682], [3.622, 7.611, 22.124], [6.205, 5.862, 23.237], [3.764, 4.114, 20.096], [10.643, 3.459, 15.742], [8.869, 7.613, 22.138], [2.384, 2.282, 18.563], [7.455, 9.363, 21.652], [5.053, 9.171, 19.632], [4.739, 5.864, 21.837], [10.317, 4.115, 23.658], [7.599, 4.847, 15.141], [2.258, 7.615, 23.603], [10.349, 9.972, 14.791], [9.985, 5.865, 21.844], [0.818, 2.554, 19.764], [6.158, 4.449, 16.901], [9.539, 8.948, 17.664], [3.625, 4.113, 22.121], [4.08, 0.601, 19.921], [6.817, 8.781, 18.883], [2.212, 2.364, 21.639], [1.2, 4.464, 19.427], [2.258, 4.108, 23.596], [7.644, 8.078, 17.326], [3.627, 0.612, 22.122], [8.873, 4.114, 22.136], [10.318, 0.613, 23.656], [9.988, 2.365, 21.844], [0.964, 9.359, 23.228], [10.064, 2.2, 18.293], [8.875, 0.613, 22.133], [2.258, 0.61, 23.592], [2.936, 1.588, 14.457], [9.983, 9.494, 19.564], [2.209, 5.868, 21.643], [10.316, 7.61, 23.66], [7.46, 2.367, 21.65], [9.707, 5.972, 17.775], [9.609, 1.141, 16.226], [3.806, 8.399, 14.538], [7.207, 7.174, 13.851], [2.344, 3.16, 16.195], [7.305, 6.437, 10.986], [2.003, 5.894, 16.566], [1.389, 9.444, 12.61], [1.527, 1.068, 16.475], [2.136, 9.974, 14.828], [3.011, 6.342, 14.304], [1.157, 7.183, 18.911], [5.81, 8.923, 14.01], [1.105, 0.148, 19.418], [6.431, 4.79, 12.861], [6.76, 9.308, 16.036], [4.711, 2.499, 13.687], [4.4, 1.334, 17.315], [5.227, 5.723, 15.074], [10.006, 8.061, 13.615], [5.765, 2.859, 15.612], [3.038, 5.845, 18.923], [1.338, 7.791, 14.84]]}, "run_times": ["melt and quench of 2 cells with the learned potential PET-MAD, 64 runs (167 atoms): 2,707 to 6,148 s each on 4 vCPUs (AMD EPYC, Intel Xeon).", "r²SCAN relaxation in VASP, 127 runs (167 atoms): 1,610 to 22,745 s each on 16 vCPUs (AMD EPYC, Intel Xeon).", "HSE06 single point in VASP, 4 runs (167 atoms): 1,684 to 2,945 s each on 16 vCPUs (AMD EPYC, Intel Xeon).", "r²SCAN relaxation in VASP, with no result as it passed its time limit: 24,004 s on 16 vCPUs (Intel Xeon)."]}